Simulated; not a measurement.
{"title": "Selective deposition: MoO₂Cl₂ [dichlorodioxomolybdenum] on a layer of the inhibitor APTES [(3-aminopropyl)triethoxysilane] on amorphous SiO₂ with 4.1 OH per nm²", "layer": {"each_molecule_binds_by": "APTES + H* → SiC₇H₁₈NO₂* + C₂H₆O", "molecules_in_the_full_cell": 2, "molecules_per_nm2": 1.4, "note": "The layer is taken as given here, whether or not it would form and last at a process's temperature."}, "notation": "A star marks what is bound to the surface, and an inhibitor's group is written as its formula in square brackets.", "series": [{"series": "Selective deposition: MoO₂Cl₂ [dichlorodioxomolybdenum] on a layer of APTES [(3-aminopropyl)triethoxysilane] on each surface", "what_changes": "the surface"}, {"series": "Selective deposition: each precursor on a layer of APTES [(3-aminopropyl)triethoxysilane] on amorphous SiO₂ with 4.1 OH per nm²", "what_changes": "the precursor"}, {"series": "Selective deposition: MoO₂Cl₂ [dichlorodioxomolybdenum] on a layer of each inhibitor on amorphous SiO₂ with 4.1 OH per nm²", "what_changes": "the inhibitor"}], "method": {"slab": "The slab was cut from a glass that the learned potential PET-MAD-S 1.6 quenched from the melt, and that r²SCAN+rVV10 relaxed to zero stress. Its lower part is held, and the cut bonds there are capped with H or OH. That potential chose which silanols to condense, and annealed the top, and r²SCAN+rVV10 then chose among several forms. Learned potentials proposed the layer's packing. For this record DFT relaxed all but the 34 held atoms of the slab's 157 (Si₃₁C₁₄H₄₆N₂O₆₄), in a periodic cell of 12.05 by 12.04 Å at 91° (1.45 nm²) that is 27.5 Å high. Those atoms and that height are the full layer's.", "dft": "Plane-wave PAW DFT, with a cutoff of 540 eV (around which the plane waves fade out), the Γ point alone, Gaussian smearing of 0.01 eV and a dipole correction. Each gas is one molecule in a box, at the same cutoff. Structures were converged on r²SCAN+rVV10's own forces, to 0.05 eV/Å, or at worst 0.1, unless a doubt says otherwise, by our optimiser, in which a learned potential only chooses the next point. Each energy is then a single point with a search for lower electronic states, magnetic ones included. The values in HSE06-D3(BJ), optB88-vdW, rev-vdW-DF2 and ωB97M-V are such single points on r²SCAN+rVV10's structures, and not those methods' own minima or saddles.", "search": "The structures were proposed by the potential PET-MAD (PET-MAD-S 1.6, learned from r²SCAN without spin), with D3(BJ) added. For binding, the whole precursor was dropped on the layer from up to 32 starts, and the lowest were briefly annealed with the layer. A reaction's own start counts as bound too, unless the potential's way in to it has a hump that would hinder it. A lower start behind such a hump is noted, or listed as a reaction if it binds by over 1.8 eV. Each search's energies count from the lowest, in DFT, of a few forms of the layer alone, among them any lower one that it had itself made. These reactions were searched, unless a note says otherwise: up to three sorts with the face itself, at the roomiest places that the layer leaves, and the likeliest of a few sorts of attack on the inhibitor. For each, the precursor was lowered into the layer from up to 32 starts, held with its bonds half made, and annealed. The lowest structures were climbed to saddles, or scanned along those bonds. Where the top was low, the precursor was also drawn back out by stages, to look for a higher point on its way in. DFT then converged the best path's top and its products, but didn't follow the path between them. A saddle has a negative curvature in DFT along the reacting bonds, and may have soft unstable motions besides. Where none was reached, the top is a structure that springs held, without the springs' energy, which can lie above or below the true saddle. Where the way in has a top too, the values are for the one whose free energy at 500 K is estimated to be higher, and each rate takes whichever is higher by its own method and temperature. A second learned potential also annealed some of the best structures, and its structure is used where DFT found that clearly lower. Where that had lowered a saddle much, its products were also relaxed from there, and are given if they're clearly lower. A lower pose or path, or another reaction altogether, may exist.", "states": "All of these are r²SCAN+rVV10's, unless a key names another method. An atom's number is its place in the cell, and a bonded neighbour is any atom within about 1.3 times the sum of the covalent radii, which at a saddle can be a mere contact. Energies count from the surface before the step, with any arriving gas far away. A slab's gap and edges are those of the whole thin slab at its k-points, surface states and underside included, so they aren't the material's own. The dipole is the whole cell's, and is positive where its positive end is on top. The room above a site is the mean distance to the inhibitors' nearest heavy atom from points 1.5, 3 and 4.5 Å above it, each counted up to 6 Å. Positions are those of the precursor and the atoms that hold it, with the vacuum along +z.", "rates": "Rates are by transition-state theory, from each named method's energies on r²SCAN+rVV10's structures, with a value for each temperature. The spread is the range of the methods' logarithms. rev-vdW-DF2 and optB88-vdW are close kin, so their agreement shows little. Gases are ideal, with their translation, rigid rotation, symmetry number and spin. Calculated vibrations are r²SCAN+rVV10's harmonic ones, of the whole molecule and of the surface's light atoms that it engages. A small imaginary one counts as real, and any under 50 cm⁻¹ is raised to that. Estimated vibrations come from a rule of ours, which turns a gas's rigid motions into soft vibrations and is fitted to calculated ones, so their prefactors are only typical ones. On 919 calculated states, most of them outside that fit, it misses the free energy's thermal part by 12% on average (about 13-fold in a rate at 280 °C), and by far more with bulky ligands, so it's shifted to match a like calculated state where there is one. Every site is taken to cover 0.2 nm², to match the calculated one, to ignore its neighbours and to trap each molecule that strikes it while it's empty. Desorption follows from that by detailed balance. “At once” marks a constant over kT/h, about 10¹³ s⁻¹, where this theory fails and no spread is given. A reaction's rate is how fast an unreacted site is converted for good, if that were its only reaction. A product can fall back until its by-product leaves, or until a further step uses it up, which is assumed to take a second. Only the time that a site spends unreacted is counted, so a rate can exceed that step's. The rate includes the wait for a molecule, so it can't exceed the collisions, and methods that all reach that limit may still differ on the barrier. Tunnelling, other conformers and a weakly bound molecule's free gliding are left out, so the spread isn't the whole error. These are single steps on an ideal face, and not rates of growth."}, "known_errors": ["This method's transition states missed our check against measurements: r²SCAN+rVV10 put 18 of 19, mostly of small molecules on silicon and metals, lower against the gas than experiments do, and was off by 0.38 eV on average (76% of their mean size, or 3.7 decades in a rate at 250 °C), and rev-vdW-DF2 by 0.30 eV (59%). A second check judged r²SCAN+rVV10's mean errors by pass marks that we fixed beforehand. Its measurements are mostly of small molecules, and its desorptions mostly of weakly bound ones, near 200 K. The 55 free-energy barriers to desorption from metals were 22% off, mostly too high, which passes, but is no better than guessing one value for all (rev-vdW-DF2 was 30% off, mostly too low, and misses). Without Au and Ag r²SCAN+rVV10's error is 32%, which would miss. The 31 on bare oxides and graphite were 18% off, which passes (rev-vdW-DF2 was 29% off, and misses). The 20 prefactors of desorption were 1.5 decades off, mostly too high, which only just passes, but is no better than guessing one value for all. The 16 free-energy barriers to a first reaction on metals were 26% off, mostly too low, which misses (rev-vdW-DF2 was 26% off, mostly too low, and misses). The 14 free-energy barriers to a layer's decomposition on metals were 51% off, mostly too high, which misses, and is no better than guessing one value for all (rev-vdW-DF2 was 50% off, and misses). The worst was four times too high, in a perfect layer that left its fragments no free site, and 3 more layers gave no value. The 10 chances that a precursor reacts at a collision were 4.2 decades off, too high in 8, which misses, and is no better than guessing one value for all (rev-vdW-DF2 was 4.0 decades off, too high in 8, and misses). About half of those references are our estimates from the dose that saturates a face, whereas the calculation is for its best site. The 12 chances that H₂ or CH₄ reacts at a collision with a metal were 1.6 decades off, too high in 12, which passes (rev-vdW-DF2 was 1.0 decades off, too high in 10, and passes). The 43 full layers' densities were 27% off, which misses. On metals the outcome was right for 42 of 43 molecules that react on heating, and 18 of 27 that leave whole, which misses. Another 5 of its slowest cases hadn't ended. No rate was checked for a precursor of Mo, Ru or Hf, on a native oxide, or for any precursor on a layer.", "The layer is one packing in a small periodic cell, on an ideal slab, and a missing molecule repeats in every cell. A real layer has a range of gaps, and boundaries and dirt, and can spread aside to make room. A co-reactant can also change it, as by hydrolysing a silane's remaining ligands. So these numbers don't say whether a real film grows. No barrier in a layer has been checked against a measurement.", "Forty cases on layers were searched again, from another seed and with twice the effort. In r²SCAN+rVV10, 76 bound states moved by 0.06 eV on average (5% of the binding), and three were lower by 0.2 to 0.9 eV. 126 reactions' tops moved by 0.15 eV (13% of their mean distance from the gas's level): 12 were lower by 0.2 to 1.3 eV, and 14 higher by 0.2 to 1.0. So the fastest rate at 250 °C moved over a hundredfold on 17 of 75 faces. Both searches share their potentials and their rules for sites, and can miss the same path.", "Outside the rates, energies are electronic ones, extrapolated to no smearing, with no zero-point, thermal or entropy terms and no spin–orbit coupling. They hold for this slab and coverage, and the slab's size wasn't varied for this case.", "These are calculated steps on ideal slabs, and no forecast of whether or where a film grows, even where the methods agree. A rule that we built on such steps called 22 of 50 published cases of selective deposition rightly (44%), where always saying “no selectivity” gets 25.", "The SiO₂ slab isn't in its lowest form. The values here count from the slab as it was prepared, unless they say otherwise."], "doubts": ["This is one patch of 1.5 nm² of one glass, whose sites differ from each other and from other patches'. It has strained small rings, and hollows about 5 Å deep."], "on_the_full_layer": {"the_layer_alone": {"room_above_the_roomiest_site_Å": 3.3, "gap_eV": {"r²SCAN+rVV10": 5.14, "HSE06-D3(BJ)": 6.13}, "band_edges_from_the_vacuum_eV": {"r²SCAN+rVV10": {"highest_filled": -6.34, "lowest_empty": -1.2}, "HSE06-D3(BJ)": {"highest_filled": -7.08, "lowest_empty": -0.95}}, "dipole_e_Å": 0.07}, "binding": {"value": {"quantity": "adsorption energy of the whole precursor, which is negative where it binds", "eV": {"r²SCAN+rVV10": -1.0, "HSE06-D3(BJ)": -1.09, "optB88-vdW": -1.02, "rev-vdW-DF2": -0.85, "ωB97M-V": -1.02}, "agreement": "The slab's 5 methods with dispersion agree on the sign, and span 0.24 eV, or 24% of r²SCAN+rVV10's value."}, "held_by": "bonding of its Mo to an inhibitor's N", "shortest_distances_Å": {"its Mo to an inhibitor's N": 2.27}, "height_of_its_Mo_above_the_undisturbed_layer's_highest_heavy_atom_Å": 0.0, "bader_charge_of_the_bound_molecule_e": -0.19}, "reactions": [{"sort": "exchange of its Cl with the face's O–H", "equation": "O–H* + MoO₂Cl₂ → O–MoO₂Cl* + HCl", "outcome": "DFT converged a saddle. On the way in between the inhibitors, the potential found no hump that lay above both its own top of the reaction and a level 1.1 eV under the gas.", "doubts": ["Some of these results are doubtful; see the notes after them."], "values": [{"quantity": "energy of the saddle, from the layer and the gas apart", "eV": {"r²SCAN+rVV10": 0.03, "HSE06-D3(BJ)": 0.06, "optB88-vdW": 0.15, "rev-vdW-DF2": 0.29, "ωB97M-V": 0.02}, "agreement": "The slab's 5 methods with dispersion agree on the sign, and span 0.27 eV."}, {"quantity": "barrier, from the bound precursor to the saddle", "eV": {"r²SCAN+rVV10": 1.03, "HSE06-D3(BJ)": 1.15, "optB88-vdW": 1.17, "rev-vdW-DF2": 1.14, "ωB97M-V": 1.04}, "agreement": "The slab's 5 methods with dispersion span 0.14 eV, or 14% of r²SCAN+rVV10's value."}, {"quantity": "reaction energy with all the products on the surface, from the layer and the gas apart", "eV": {"r²SCAN+rVV10": -0.17, "HSE06-D3(BJ)": -0.17, "optB88-vdW": -0.08, "rev-vdW-DF2": 0.09, "ωB97M-V": -0.26}, "agreement": "The slab's 5 methods with dispersion disagree on the sign, and span 0.35 eV, or 206% of r²SCAN+rVV10's value."}, {"quantity": "reaction energy with its last product in the gas, from the layer and the gas apart", "eV": {"r²SCAN+rVV10": -0.09, "HSE06-D3(BJ)": -0.19, "optB88-vdW": -0.07, "rev-vdW-DF2": 0.07, "ωB97M-V": -0.2}, "agreement": "The slab's 5 methods with dispersion disagree on the sign, and span 0.27 eV, about a value near zero."}], "states": [{"state": "the reaction's top", "energy_eV": 0.03, "lengths_Å": {"H95–Cl162": 1.7, "Mo158–O98": 2.02, "O94–H95": 1.13, "H99–O94": 1.0, "Mo158–Cl162": 2.72, "O98–H99": 1.77}, "height_of_its_Mo_above_the_undisturbed_layer's_highest_heavy_atom_Å": -2.0, "bonded_neighbours_Å": {"O94": "H99 1.00, H95 1.13, Si72 1.72", "H95": "O94 1.13, Cl162 1.70", "O98": "Si79 1.61, Mo158 2.02", "H99": "O94 1.00", "Mo158": "O159 1.69, O160 1.70, O98 2.02, Cl161 2.33, Cl162 2.72, N129 2.37", "Cl162": "H95 1.70, Mo158 2.72"}, "bader_charges_e": {"O94": -1.39, "H95": 0.6, "O98": -1.47, "H99": 0.65, "Mo158": 2.62, "Cl162": -0.65}, "gap_eV": {"r²SCAN+rVV10": 3.19, "HSE06-D3(BJ)": 4.38}, "dipole_e_Å": -0.21}, {"state": "the products on the surface", "energy_eV": -0.17, "lengths_Å": {"H95–Cl162": 1.34, "Mo158–O98": 1.95, "O94–H95": 1.61, "H99–O94": 0.96, "Mo158–Cl162": 2.9, "O98–H99": 2.9}, "height_of_its_Mo_above_the_undisturbed_layer's_highest_heavy_atom_Å": -1.9, "bonded_neighbours_Å": {"O94": "H99 0.96, Si72 1.65", "H95": "Cl162 1.34", "O98": "Si79 1.61, Mo158 1.95", "H99": "O94 0.96", "Mo158": "O159 1.68, O160 1.70, O98 1.95, Cl161 2.35, Cl162 2.90, N129 2.37", "Cl162": "H95 1.34, Mo158 2.90"}, "bader_charges_e": {"O94": -1.41, "H95": 0.44, "O98": -1.44, "H99": 0.62, "Mo158": 2.62, "Cl162": -0.45}, "gap_eV": {"r²SCAN+rVV10": 3.26, "HSE06-D3(BJ)": 4.46}, "dipole_e_Å": -0.18}, {"state": "the surface without what leaves", "energy_eV": -0.09, "lengths_Å": {"Mo158–O98": 1.95, "H99–O94": 0.96, "O98–H99": 3.65}, "height_of_its_Mo_above_the_undisturbed_layer's_highest_heavy_atom_Å": -1.9, "bonded_neighbours_Å": {"O94": "H99 0.96, Si72 1.63", "O98": "Si79 1.61, Mo158 1.95", "H99": "O94 0.96", "Mo158": "O159 1.69, O160 1.69, O98 1.95, N129 2.29, Cl161 2.36"}, "bader_charges_e": {"O94": -1.45, "O98": -1.44, "H99": 0.61, "Mo158": 2.6}, "gap_eV": {"r²SCAN+rVV10": 2.97, "HSE06-D3(BJ)": 4.08}, "dipole_e_Å": -0.31}], "positions_Å": {"the reaction's top": "Si72 8.42 5.84 14.59; Si79 11.21 6.62 14.78; O94 9.21 4.34 14.89; H95 9.23 3.94 15.95; O98 11.57 5.28 15.59; H99 10.20 4.44 14.84; N129 13.17 3.38 16.68; Mo158 12.00 5.25 17.56; O159 13.39 6.21 17.48; O160 10.76 6.32 18.02; Cl161 12.41 4.17 19.59; Cl162 9.99 3.42 17.37"}, "notes_on_the_results": {"doubts": ["Its saddle wasn't followed down to the reactants and the products."]}}, {"sort": "an attack at the inhibitor's own N–H", "equation": "[C₇H₁₇NO₂Si]H* + MoO₂Cl₂ → [C₇H₁₇NO₂Si]MoO₂Cl* + HCl", "outcome": "DFT converged a saddle, which in the learned potential leads from the whole precursor to the products. On the way in between the inhibitors, the potential found no hump that lay above both its own top of the reaction and a level 1.1 eV under the gas.", "values": [{"quantity": "energy of the saddle, from the layer and the gas apart", "eV": {"r²SCAN+rVV10": 0.36, "HSE06-D3(BJ)": 0.33, "optB88-vdW": 0.35, "rev-vdW-DF2": 0.49, "ωB97M-V": 0.49}, "agreement": "The slab's 5 methods with dispersion agree on the sign, and span 0.16 eV, or 44% of r²SCAN+rVV10's value."}, {"quantity": "barrier, from the bound precursor to the saddle", "eV": {"r²SCAN+rVV10": 1.36, "HSE06-D3(BJ)": 1.42, "optB88-vdW": 1.37, "rev-vdW-DF2": 1.34, "ωB97M-V": 1.51}, "agreement": "The slab's 5 methods with dispersion span 0.17 eV, or 12% of r²SCAN+rVV10's value."}, {"quantity": "reaction energy with all the products on the surface, from the layer and the gas apart", "eV": {"r²SCAN+rVV10": -0.06, "HSE06-D3(BJ)": -0.19, "optB88-vdW": -0.16, "rev-vdW-DF2": 0.02, "ωB97M-V": -0.06}, "agreement": "The slab's 5 methods with dispersion lie on both sides of zero, and span 0.21 eV, about a value near zero."}, {"quantity": "reaction energy with its last product in the gas, from the layer and the gas apart", "eV": {"r²SCAN+rVV10": 0.35, "HSE06-D3(BJ)": 0.19, "optB88-vdW": 0.28, "rev-vdW-DF2": 0.38, "ωB97M-V": 0.28}, "agreement": "The slab's 5 methods with dispersion agree on the sign, and span 0.19 eV, or 54% of r²SCAN+rVV10's value."}], "states": [{"state": "the reaction's top", "energy_eV": 0.36, "lengths_Å": {"H112–Cl161": 1.54, "Mo158–N100": 2.05, "N100–H112": 1.3, "Mo158–Cl161": 3.89}, "height_of_its_Mo_above_the_undisturbed_layer's_highest_heavy_atom_Å": -0.3, "bonded_neighbours_Å": {"N100": "H111 1.02, H112 1.30, C101 1.49, Mo158 2.05", "H112": "N100 1.30, Cl161 1.54", "Mo158": "O160 1.68, O159 1.69, O137 2.44, N100 2.05, Cl162 2.28", "Cl161": "H112 1.54"}, "bader_charges_e": {"N100": -1.18, "H112": 0.45, "Mo158": 2.53, "Cl161": -0.64}, "gap_eV": {"r²SCAN+rVV10": 2.68, "HSE06-D3(BJ)": 3.66}, "dipole_e_Å": -1.29}, {"state": "the products on the surface", "energy_eV": -0.06, "lengths_Å": {"H112–Cl161": 1.31, "Mo158–N100": 1.91, "N100–H112": 3.67, "Mo158–Cl161": 4.34}, "height_of_its_Mo_above_the_undisturbed_layer's_highest_heavy_atom_Å": -0.6, "bonded_neighbours_Å": {"N100": "H111 1.02, C101 1.46, Mo158 1.91", "H112": "Cl161 1.31", "Mo158": "O159 1.69, O160 1.70, N100 1.91, Cl162 2.29", "Cl161": "H112 1.31"}, "bader_charges_e": {"N100": -1.18, "H112": 0.39, "Mo158": 2.52, "Cl161": -0.42}, "gap_eV": {"r²SCAN+rVV10": 3.25, "HSE06-D3(BJ)": 4.28}, "dipole_e_Å": -0.35}, {"state": "the surface without what leaves", "energy_eV": 0.35, "lengths_Å": {"Mo158–N100": 1.92}, "height_of_its_Mo_above_the_undisturbed_layer's_highest_heavy_atom_Å": -0.5, "bonded_neighbours_Å": {"N100": "H111 1.02, C101 1.46, Mo158 1.92", "Mo158": "O160 1.69, O159 1.69, N100 1.92, Cl162 2.29"}, "bader_charges_e": {"N100": -1.19, "Mo158": 2.5}, "gap_eV": {"r²SCAN+rVV10": 3.64, "HSE06-D3(BJ)": 4.66}, "dipole_e_Å": -0.35}]}], "rates": {"celsius": [250, 400, 550], "gas_pressure_Pa": 10, "log10_collisions_with_a_site_per_second": [4.2, 4.2, 4.1], "the_whole_molecule": {"vibrations": "estimated", "entropy_of_adsorption_J_per_mol_K_at_400_C_and_1_bar": -199, "desorption": {"log10_prefactor_per_second_at_400_C": 18.4, "arrhenius_activation_energy_eV_at_400_C": {"r²SCAN+rVV10": 0.91, "rev-vdW-DF2": 0.76, "optB88-vdW": 0.93, "HSE06-D3(BJ)": 1.01, "ωB97M-V": 0.94}, "log10_rate_constant_per_second": {"r²SCAN+rVV10": [9.6, 11.5, 12.8], "rev-vdW-DF2": [11.0, 12.7, "at once"], "optB88-vdW": [9.4, 11.4, 12.7], "HSE06-D3(BJ)": [8.6, 10.8, 12.2], "ωB97M-V": [9.3, 11.4, 12.6], "spread": [2.4, 1.9, null]}}, "log10_share_of_sites_taken_if_it_did_not_react": {"r²SCAN+rVV10": [-5.3, -7.4, -8.7], "rev-vdW-DF2": [-6.8, -8.5, -9.6], "optB88-vdW": [-5.2, -7.2, -8.5], "HSE06-D3(BJ)": [-4.4, -6.7, -8.1], "ωB97M-V": [-5.1, -7.2, -8.5], "spread": [2.4, 1.8, 1.5]}}, "reactions": [{"equation": "O–H* + MoO₂Cl₂ → O–MoO₂Cl* + HCl", "vibrations": "calculated and estimated", "over_its_transition_state_from_the_bound_molecule": {"log10_prefactor_per_second_at_400_C": 13.2, "arrhenius_activation_energy_eV_at_400_C": {"r²SCAN+rVV10": 1.04, "rev-vdW-DF2": 1.14, "optB88-vdW": 1.18, "HSE06-D3(BJ)": 1.15, "ωB97M-V": 1.04}, "log10_rate_constant_per_second": {"r²SCAN+rVV10": [3.2, 5.5, 6.9], "rev-vdW-DF2": [2.2, 4.7, 6.2], "optB88-vdW": [1.9, 4.4, 6.0], "HSE06-D3(BJ)": [2.1, 4.6, 6.2], "ωB97M-V": [3.2, 5.4, 6.8], "spread": [1.3, 1.1, 0.9]}}, "log10_reverse_rate_constant_per_second": {"r²SCAN+rVV10": [10.8, 11.3, 11.7], "rev-vdW-DF2": [10.8, 11.3, 11.7], "optB88-vdW": [10.5, 11.1, 11.5], "HSE06-D3(BJ)": [10.6, 11.2, 11.6], "ωB97M-V": [10.1, 10.8, 11.2], "spread": [0.7, 0.5, 0.5]}, "desorption_of_its_by_product": "at once", "log10_chance_that_a_colliding_molecule_reacts_before_it_leaves": {"r²SCAN+rVV10": [-6.3, -6.1, -5.9], "rev-vdW-DF2": [-8.8, -8.0, -7.5], "optB88-vdW": [-7.5, -7.0, -6.6], "HSE06-D3(BJ)": [-6.5, -6.2, -6.0], "ωB97M-V": [-6.1, -6.0, -5.8], "spread": [2.7, 2.0, 1.7]}, "log10_rate_per_site_per_second_if_it_were_the_only_reaction": {"r²SCAN+rVV10": [-2.1, -1.9, -1.8], "rev-vdW-DF2": [-4.6, -3.8, -3.3], "optB88-vdW": [-3.3, -2.8, -2.5], "HSE06-D3(BJ)": [-2.3, -2.1, -1.9], "ωB97M-V": [-1.9, -1.8, -1.7], "spread": [2.7, 2.0, 1.6]}}, {"equation": "[C₇H₁₇NO₂Si]H* + MoO₂Cl₂ → [C₇H₁₇NO₂Si]MoO₂Cl* + HCl, where the inhibitor's group is in square brackets", "vibrations": "calculated and estimated", "over_its_transition_state_from_the_bound_molecule": {"log10_prefactor_per_second_at_400_C": 14.5, "log10_rate_constant_per_second": {"r²SCAN+rVV10": [2.4, 5.1, 6.8], "rev-vdW-DF2": [2.6, 5.2, 6.9], "optB88-vdW": [2.2, 5.0, 6.7], "HSE06-D3(BJ)": [1.8, 4.6, 6.4], "ωB97M-V": [0.9, 3.9, 5.8], "spread": [1.7, 1.3, 1.1]}}, "log10_rate_per_site_per_second_if_it_were_the_only_reaction": {"r²SCAN+rVV10": [-3.0, -2.3, -1.9], "rev-vdW-DF2": [-4.2, -3.3, -2.7], "optB88-vdW": [-2.9, -2.3, -1.8], "HSE06-D3(BJ)": [-2.7, -2.1, -1.7], "ωB97M-V": [-4.2, -3.3, -2.7], "spread": [1.5, 1.2, 1.0]}}]}}, "on_the_layer_with_one_molecule_missing": {"the_layer_alone": {"room_above_the_roomiest_site_Å": 5.2, "gap_eV": {"r²SCAN+rVV10": 5.17, "HSE06-D3(BJ)": 6.21}, "band_edges_from_the_vacuum_eV": {"r²SCAN+rVV10": {"highest_filled": -6.5, "lowest_empty": -1.33}, "HSE06-D3(BJ)": {"highest_filled": -7.33, "lowest_empty": -1.12}}, "dipole_e_Å": -0.01}, "binding": {"value": {"quantity": "adsorption energy of the whole precursor, which is negative where it binds", "eV": {"r²SCAN+rVV10": -1.23, "HSE06-D3(BJ)": -1.23, "optB88-vdW": -1.22, "rev-vdW-DF2": -0.93, "ωB97M-V": -1.29}, "agreement": "The slab's 5 methods with dispersion agree on the sign, and span 0.36 eV, or 29% of r²SCAN+rVV10's value."}, "held_by": "bonding of its Mo to an inhibitor's N, bonding of its Mo to the face's O, hydrogen bonding of its O to the face's H, hydrogen bonding of its Cl to the face's H and hydrogen bonding of its Cl to an inhibitor's H", "shortest_distances_Å": {"its O to the face's H": 1.65, "its Mo to the face's O": 2.49, "its Mo to an inhibitor's N": 2.29}, "height_of_its_Mo_above_the_undisturbed_layer's_highest_heavy_atom_Å": -2.3, "bader_charge_of_the_bound_molecule_e": -0.18}, "reactions": [{"sort": "exchange of its Cl with the face's O–H", "equation": "O–H* + MoO₂Cl₂ → O–MoO₂Cl* + HCl", "outcome": "DFT converged a saddle, which in the learned potential leads from the whole precursor to the products. On the way in between the inhibitors, the potential found no hump that lay above both its own top of the reaction and a level 1.1 eV under the gas.", "values": [{"quantity": "energy of the saddle, from the layer and the gas apart", "eV": {"r²SCAN+rVV10": -0.03, "HSE06-D3(BJ)": 0.04, "optB88-vdW": 0.04, "rev-vdW-DF2": 0.24, "ωB97M-V": 0.0}, "agreement": "The slab's 5 methods with dispersion lie on both sides of zero, and span 0.27 eV."}, {"quantity": "barrier, from the bound precursor to the saddle", "eV": {"r²SCAN+rVV10": 1.2, "HSE06-D3(BJ)": 1.27, "optB88-vdW": 1.26, "rev-vdW-DF2": 1.16, "ωB97M-V": 1.28}, "agreement": "The slab's 5 methods with dispersion span 0.12 eV, or 10% of r²SCAN+rVV10's value."}, {"quantity": "reaction energy with all the products on the surface, from the layer and the gas apart", "eV": {"r²SCAN+rVV10": -0.57, "HSE06-D3(BJ)": -0.62, "optB88-vdW": -0.6, "rev-vdW-DF2": -0.35, "ωB97M-V": -0.65}, "agreement": "The slab's 5 methods with dispersion agree on the sign, and span 0.30 eV, or 53% of r²SCAN+rVV10's value."}, {"quantity": "reaction energy with its last product in the gas, from the layer and the gas apart", "eV": {"r²SCAN+rVV10": -0.24, "HSE06-D3(BJ)": -0.28, "optB88-vdW": -0.22, "rev-vdW-DF2": -0.05, "ωB97M-V": -0.36}, "agreement": "The slab's 5 methods with dispersion agree on the sign, and span 0.31 eV, or 129% of r²SCAN+rVV10's value."}], "states": [{"state": "the reaction's top", "energy_eV": -0.03, "lengths_Å": {"H100–Cl134": 1.5, "Mo130–O99": 2.07, "O99–H100": 1.27, "Mo130–Cl134": 2.76}, "height_of_its_Mo_above_the_undisturbed_layer's_highest_heavy_atom_Å": -1.9, "bonded_neighbours_Å": {"O99": "Si79 1.64, Mo130 2.07", "H100": "Cl134 1.50", "Mo130": "O131 1.68, O132 1.70, O99 2.07, Cl133 2.28, Cl134 2.76, N101 2.45", "Cl134": "H100 1.50, Mo130 2.76"}, "bader_charges_e": {"O99": -1.43, "H100": 0.51, "Mo130": 2.6, "Cl134": -0.55}, "gap_eV": {"r²SCAN+rVV10": 2.4, "HSE06-D3(BJ)": 3.57}, "dipole_e_Å": -0.8}, {"state": "the products on the surface", "energy_eV": -0.57, "lengths_Å": {"H100–Cl134": 1.3, "Mo130–O99": 1.89, "O99–H100": 3.81, "Mo130–Cl134": 4.79}, "height_of_its_Mo_above_the_undisturbed_layer's_highest_heavy_atom_Å": -2.1, "bonded_neighbours_Å": {"O99": "Si79 1.63, Mo130 1.89", "H100": "Cl134 1.30", "Mo130": "O132 1.70, O131 1.70, O99 1.89, Cl133 2.29, N101 2.41", "Cl134": "H100 1.30"}, "bader_charges_e": {"O99": -1.38, "H100": 0.35, "Mo130": 2.63, "Cl134": -0.36}, "gap_eV": {"r²SCAN+rVV10": 2.69, "HSE06-D3(BJ)": 3.85}, "dipole_e_Å": -0.72}, {"state": "the surface without what leaves", "energy_eV": -0.24, "lengths_Å": {"Mo130–O99": 1.89}, "height_of_its_Mo_above_the_undisturbed_layer's_highest_heavy_atom_Å": -2.1, "bonded_neighbours_Å": {"O99": "Si79 1.63, Mo130 1.89", "Mo130": "O131 1.69, O132 1.70, O99 1.89, Cl133 2.29, N101 2.44"}, "bader_charges_e": {"O99": -1.39, "Mo130": 2.62}, "gap_eV": {"r²SCAN+rVV10": 3.03, "HSE06-D3(BJ)": 4.18}, "dipole_e_Å": -0.69}], "positions_Å": {"the reaction's top": "Si79 11.24 6.56 14.89; O99 11.85 5.44 15.93; H100 12.75 5.98 16.63; N101 13.33 3.15 16.74; Mo130 11.42 4.38 17.65; O131 10.39 5.56 18.25; O132 10.39 3.18 17.04; Cl133 12.17 3.43 19.59; Cl134 13.49 6.19 17.93"}}, {"sort": "an attack at the inhibitor's own N–H", "equation": "[C₇H₁₇NO₂Si]H* + MoO₂Cl₂ → [C₇H₁₇NO₂Si]MoO₂Cl* + HCl", "outcome": "DFT converged a saddle, which in the learned potential leads from the whole precursor to the products. On the way in between the inhibitors, the potential found no hump that lay above both its own top of the reaction and a level 1.1 eV under the gas.", "values": [{"quantity": "energy of the saddle, from the layer and the gas apart", "eV": {"r²SCAN+rVV10": 0.09, "HSE06-D3(BJ)": 0.12, "optB88-vdW": 0.04, "rev-vdW-DF2": 0.29, "ωB97M-V": 0.16}, "agreement": "The slab's 5 methods with dispersion agree on the sign, and span 0.25 eV, about a value near zero."}, {"quantity": "barrier, from the bound precursor to the saddle", "eV": {"r²SCAN+rVV10": 1.32, "HSE06-D3(BJ)": 1.35, "optB88-vdW": 1.26, "rev-vdW-DF2": 1.22, "ωB97M-V": 1.45}, "agreement": "The slab's 5 methods with dispersion span 0.23 eV, or 17% of r²SCAN+rVV10's value."}, {"quantity": "reaction energy with all the products on the surface, from the layer and the gas apart", "eV": {"r²SCAN+rVV10": -0.01, "HSE06-D3(BJ)": -0.07, "optB88-vdW": -0.11, "rev-vdW-DF2": 0.14, "ωB97M-V": -0.09}, "agreement": "The slab's 5 methods with dispersion disagree on the sign, and span 0.25 eV."}, {"quantity": "reaction energy with its last product in the gas, from the layer and the gas apart", "eV": {"r²SCAN+rVV10": 0.28, "HSE06-D3(BJ)": 0.24, "optB88-vdW": 0.24, "rev-vdW-DF2": 0.41, "ωB97M-V": 0.2}, "agreement": "The slab's 5 methods with dispersion agree on the sign, and span 0.21 eV, or 75% of r²SCAN+rVV10's value."}], "states": [{"state": "the reaction's top", "energy_eV": 0.09, "lengths_Å": {"H112–Cl133": 1.43, "Mo130–N101": 2.02, "N101–H112": 1.47, "Mo130–Cl133": 3.53}, "height_of_its_Mo_above_the_undisturbed_layer's_highest_heavy_atom_Å": -2.2, "bonded_neighbours_Å": {"N101": "H113 1.02, C102 1.49, Mo130 2.02", "H112": "Cl133 1.43", "Mo130": "O132 1.67, O131 1.69, O92 2.51, N101 2.02, Cl134 2.29", "Cl133": "H112 1.43"}, "bader_charges_e": {"N101": -1.17, "H112": 0.41, "Mo130": 2.53, "Cl133": -0.55}, "gap_eV": {"r²SCAN+rVV10": 3.19, "HSE06-D3(BJ)": 4.12}, "dipole_e_Å": -0.72}, {"state": "the products on the surface", "energy_eV": -0.01, "lengths_Å": {"H112–Cl133": 1.29, "Mo130–N101": 1.92, "N101–H112": 4.15, "Mo130–Cl133": 4.2}, "height_of_its_Mo_above_the_undisturbed_layer's_highest_heavy_atom_Å": -2.1, "bonded_neighbours_Å": {"N101": "H113 1.02, C102 1.47, Mo130 1.92", "H112": "Cl133 1.29", "Mo130": "O132 1.68, O131 1.71, N101 1.92, Cl134 2.31", "Cl133": "H112 1.29"}, "bader_charges_e": {"N101": -1.16, "H112": 0.33, "Mo130": 2.51, "Cl133": -0.34}, "gap_eV": {"r²SCAN+rVV10": 3.46, "HSE06-D3(BJ)": 4.46}, "dipole_e_Å": -0.78}, {"state": "the surface without what leaves", "energy_eV": 0.28, "lengths_Å": {"Mo130–N101": 1.92}, "height_of_its_Mo_above_the_undisturbed_layer's_highest_heavy_atom_Å": -2.1, "bonded_neighbours_Å": {"N101": "H113 1.02, C102 1.47, Mo130 1.92", "Mo130": "O132 1.68, O131 1.71, N101 1.92, Cl134 2.31"}, "bader_charges_e": {"N101": -1.16, "Mo130": 2.51}, "gap_eV": {"r²SCAN+rVV10": 3.51, "HSE06-D3(BJ)": 4.5}, "dipole_e_Å": -0.63}]}], "rates": {"celsius": [250, 400, 550], "gas_pressure_Pa": 10, "log10_collisions_with_a_site_per_second": [4.2, 4.2, 4.1], "the_whole_molecule": {"vibrations": "estimated", "entropy_of_adsorption_J_per_mol_K_at_400_C_and_1_bar": -192, "desorption": {"log10_prefactor_per_second_at_400_C": 18.0, "arrhenius_activation_energy_eV_at_400_C": {"r²SCAN+rVV10": 1.17, "rev-vdW-DF2": 0.87, "optB88-vdW": 1.16, "HSE06-D3(BJ)": 1.17, "ωB97M-V": 1.23}, "log10_rate_constant_per_second": {"r²SCAN+rVV10": [6.7, 9.2, 10.8], "rev-vdW-DF2": [9.6, 11.5, 12.6], "optB88-vdW": [6.7, 9.3, 10.8], "HSE06-D3(BJ)": [6.7, 9.2, 10.8], "ωB97M-V": [6.1, 8.8, 10.4], "spread": [3.5, 2.7, 2.2]}}, "log10_share_of_sites_taken_if_it_did_not_react": {"r²SCAN+rVV10": [-2.5, -5.1, -6.7], "rev-vdW-DF2": [-5.3, -7.3, -8.5], "optB88-vdW": [-2.5, -5.1, -6.7], "HSE06-D3(BJ)": [-2.5, -5.0, -6.7], "ωB97M-V": [-1.9, -4.6, -6.3], "spread": [3.4, 2.7, 2.2]}}, "reactions": [{"equation": "O–H* + MoO₂Cl₂ → O–MoO₂Cl* + HCl", "vibrations": "calculated and estimated", "over_its_transition_state_from_the_bound_molecule": {"log10_prefactor_per_second_at_400_C": 13.2, "arrhenius_activation_energy_eV_at_400_C": {"r²SCAN+rVV10": 1.2, "rev-vdW-DF2": 1.17, "optB88-vdW": 1.26, "HSE06-D3(BJ)": 1.27, "ωB97M-V": 1.29}, "log10_rate_constant_per_second": {"r²SCAN+rVV10": [1.7, 4.2, 5.9], "rev-vdW-DF2": [2.0, 4.5, 6.1], "optB88-vdW": [1.1, 3.8, 5.5], "HSE06-D3(BJ)": [1.0, 3.7, 5.4], "ωB97M-V": [0.8, 3.6, 5.3], "spread": [1.2, 0.9, 0.8]}}, "log10_reverse_rate_constant_per_second": {"r²SCAN+rVV10": [7.6, 8.9, 9.7], "rev-vdW-DF2": [7.1, 8.4, 9.3], "optB88-vdW": [6.7, 8.1, 9.0], "HSE06-D3(BJ)": [6.4, 7.9, 8.9], "ωB97M-V": [6.5, 8.0, 8.9], "spread": [1.2, 1.0, 0.8]}, "desorption_of_its_by_product": {"log10_rate_constant_per_second": {"r²SCAN+rVV10": ["at once", "at once", "at once"], "rev-vdW-DF2": ["at once", "at once", "at once"], "optB88-vdW": [12.8, "at once", "at once"], "HSE06-D3(BJ)": ["at once", "at once", "at once"], "ωB97M-V": ["at once", "at once", "at once"]}}, "log10_chance_that_a_colliding_molecule_reacts_before_it_leaves": {"r²SCAN+rVV10": [-5.0, -5.0, -4.9], "rev-vdW-DF2": [-7.6, -7.0, -6.5], "optB88-vdW": [-5.7, -5.5, -5.3], "HSE06-D3(BJ)": [-5.7, -5.5, -5.3], "ωB97M-V": [-5.3, -5.2, -5.1], "spread": [2.6, 2.0, 1.6]}, "log10_rate_per_site_per_second_if_it_were_the_only_reaction": {"r²SCAN+rVV10": [-0.8, -0.8, -0.8], "rev-vdW-DF2": [-3.4, -2.8, -2.4], "optB88-vdW": [-1.5, -1.3, -1.2], "HSE06-D3(BJ)": [-1.5, -1.3, -1.2], "ωB97M-V": [-1.1, -1.0, -1.0], "spread": [2.6, 2.0, 1.6]}}, {"equation": "[C₇H₁₇NO₂Si]H* + MoO₂Cl₂ → [C₇H₁₇NO₂Si]MoO₂Cl* + HCl, where the inhibitor's group is in square brackets", "vibrations": "calculated and estimated", "over_its_transition_state_from_the_bound_molecule": {"log10_prefactor_per_second_at_400_C": 14.0, "arrhenius_activation_energy_eV_at_400_C": {"r²SCAN+rVV10": 1.3, "rev-vdW-DF2": 1.21, "optB88-vdW": 1.25, "HSE06-D3(BJ)": 1.33, "ωB97M-V": 1.43}, "log10_rate_constant_per_second": {"r²SCAN+rVV10": [1.5, 4.2, 6.0], "rev-vdW-DF2": [2.4, 5.0, 6.6], "optB88-vdW": [2.0, 4.6, 6.4], "HSE06-D3(BJ)": [1.2, 4.0, 5.9], "ωB97M-V": [0.2, 3.3, 5.2], "spread": [2.2, 1.7, 1.4]}}, "log10_reverse_rate_constant_per_second": {"r²SCAN+rVV10": [11.7, 12.1, 12.3], "rev-vdW-DF2": [11.4, 11.8, 12.0], "optB88-vdW": [11.3, 11.7, 12.0], "HSE06-D3(BJ)": [11.0, 11.5, 11.8], "ωB97M-V": [10.3, 10.9, 11.4], "spread": [1.4, 1.2, 0.9]}, "desorption_of_its_by_product": {"log10_prefactor_per_second_at_400_C": 15.0, "arrhenius_activation_energy_eV_at_400_C": {"r²SCAN+rVV10": 0.25, "optB88-vdW": 0.3, "HSE06-D3(BJ)": 0.26}, "log10_rate_constant_per_second": {"r²SCAN+rVV10": [12.6, 13.1, "at once"], "rev-vdW-DF2": [12.8, "at once", "at once"], "optB88-vdW": [12.0, 12.7, 13.1], "HSE06-D3(BJ)": [12.5, 13.0, "at once"], "ωB97M-V": [12.6, "at once", "at once"], "spread": [0.8, null, null]}}, "log10_chance_that_a_colliding_molecule_reacts_before_it_leaves": {"r²SCAN+rVV10": [-5.3, -5.0, -4.8], "rev-vdW-DF2": [-7.2, -6.5, -6.0], "optB88-vdW": [-4.8, -4.7, -4.5], "HSE06-D3(BJ)": [-5.5, -5.2, -4.9], "ωB97M-V": [-5.9, -5.5, -5.2], "spread": [2.4, 1.8, 1.5]}, "log10_rate_per_site_per_second_if_it_were_the_only_reaction": {"r²SCAN+rVV10": [-1.1, -0.9, -0.7], "rev-vdW-DF2": [-3.0, -2.3, -1.9], "optB88-vdW": [-0.6, -0.5, -0.4], "HSE06-D3(BJ)": [-1.3, -1.0, -0.8], "ωB97M-V": [-1.7, -1.3, -1.1], "spread": [2.4, 1.8, 1.5]}}]}}, "run_times": ["annealing of the layer with the learned potential PET-MAD and D3(BJ), 2 runs (129 to 157 atoms): 355 to 602 s each on 16 vCPUs (AMD EPYC, Intel Xeon).", "search for the precursor's poses on the layer with the learned potential PET-MAD and D3(BJ), 2 runs (134 to 162 atoms): 491 to 1,640 s each on 16 vCPUs (AMD EPYC, Intel Xeon).", "search for the precursor's reaction in the layer with the learned potential PET-MAD and D3(BJ), 4 runs (134 to 162 atoms): 1,756 to 3,032 s each on 16 vCPUs (AMD EPYC, Intel Xeon).", "r²SCAN+rVV10 relaxation of a molecule in the DFT code, with the learned potential PET-MAD choosing the steps, 2 runs (2 to 5 atoms): 15 to 22 s each on 8 vCPUs (AMD EPYC).", "r²SCAN+rVV10 single point of a molecule in the DFT code, with a search for lower electronic states, 2 runs (2 to 5 atoms): 16 to 33 s each on 8 vCPUs (AMD EPYC).", "r²SCAN+rVV10 relaxation, with the learned potential PET-MAD choosing the steps, 19 runs (129 to 162 atoms): 21 to 586 s each on 16 vCPUs (AMD EPYC, Intel Xeon).", "anneals by molecular dynamics, and relaxations with a learned potential, and not DFT, 6 runs (134 to 162 atoms): 112 to 181 s each on one shared H100.", "r²SCAN+rVV10 single point, with a search for lower electronic states, 17 runs (129 to 162 atoms): 61 to 390 s each on 16 vCPUs (AMD EPYC, Intel Xeon).", "r²SCAN+rVV10 search for a saddle in the DFT code, with the learned potential PET-MAD choosing the steps, 7 runs (134 to 162 atoms): 67 to 188 s each on 16 vCPUs (AMD EPYC, Intel Xeon).", "rev-vdW-DF2 single point, with a search for lower electronic states, 3 runs (129 to 162 atoms): 71 to 88 s each on 16 vCPUs (Intel Xeon).", "optB88-vdW single point, with a search for lower electronic states, 3 runs (129 to 162 atoms): 42 to 80 s each on 16 vCPUs (AMD EPYC, Intel Xeon).", "HSE06-D3(BJ) single point, with a search for lower electronic states, 3 runs (129 to 162 atoms): 171 to 268 s each on 16 vCPUs (AMD EPYC).", "ωB97M-V single point, with a search for lower electronic states, 2 runs (129 to 157 atoms): 520 to 1,663 s each on 16 vCPUs (AMD EPYC, Intel Xeon).", "rev-vdW-DF2 single point of a molecule in the DFT code, with a search for lower electronic states, 2 runs (2 to 5 atoms): 15 to 16 s each on 8 vCPUs (AMD EPYC).", "optB88-vdW single point of a molecule in the DFT code, with a search for lower electronic states, 2 runs (2 to 5 atoms): 11 to 15 s each on 8 vCPUs (AMD EPYC).", "HSE06-D3(BJ) single point of a molecule in the DFT code, with a search for lower electronic states, 2 runs (2 to 5 atoms): 14 to 23 s each on 8 vCPUs (AMD EPYC).", "ωB97M-V single point of a molecule in the DFT code, with a search for lower electronic states, 2 runs (2 to 5 atoms): 35 to 38 s each on 8 vCPUs (AMD EPYC).", "rev-vdW-DF2 single points on 7 structures in the DFT code, with a search for lower electronic states, 2 runs (134 to 162 atoms): 297 to 409 s each on 16 vCPUs (AMD EPYC).", "optB88-vdW single points on 7 structures in the DFT code, with a search for lower electronic states, 2 runs (134 to 162 atoms): 412 to 752 s each on 16 vCPUs (AMD EPYC, Intel Xeon).", "HSE06-D3(BJ) single points on 7 structures in the DFT code, with a search for lower electronic states, 2 runs (134 to 162 atoms): 1,369 to 3,773 s each on 16 vCPUs (AMD EPYC, Intel Xeon).", "ωB97M-V single points on 7 structures in the DFT code, with a search for lower electronic states, 2 runs (134 to 162 atoms): 7,492 to 10,379 s each on 16 vCPUs (AMD EPYC, Intel Xeon).", "r²SCAN+rVV10 force constants by finite differences in the DFT code, 8 runs (129 to 162 atoms): 360 to 2,852 s each on 16 vCPUs (AMD EPYC, Intel Xeon).", "r²SCAN+rVV10 force constants by finite differences in the DFT code (5 atoms): 143 s on 8 vCPUs (AMD EPYC).", "a run of the DFT code that needed more memory (162 atoms): 450 s on 16 vCPUs (AMD EPYC).", "ωB97M-V single point, with a search for lower electronic states (162 atoms): 550 s on 32 vCPUs (AMD EPYC)."]}